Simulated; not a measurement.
{"subject": "A step of wet etching: the Si–H bond of Si(BH₃⁻)(SiH₃)(OH)–H, attacked in water by F⁻, with 3 further water molecules", "context": "The cluster is a free molecule that stands for one site of silicon with boron, with no lattice to hold it. The etchant is met in ammonium fluoride and buffered HF. Clusters and etchants are crossed systematically, so this needn't be a workable etch, and one step's rate isn't a film's etch rate.", "cluster_smiles": "[BH3-][Si:1](O)([SiH3])[H:2]", "etchant_smiles": "[F-:3]", "numbered_atoms": "1 is the centre, 2 leaves it, and 3 or an atom like it attacks. Protons on N, O, S and halogens are free to move, so the names are of the starting forms.", "total_charge": -2, "method": {"search": "A learned potential (OrbMol-v2), with a correction for the solvent that we fitted to DFT, searched at random for the complexes, intermediates and saddles, with protons passing directly or by way of the other molecules. It kept only paths on which the named etchant breaks the named bond, though a water may bind the centre too, and which leave the cluster's other bonds whole. So an attack by another of the molecules, on another bond or on a capping group may be faster. Most of that search ran on a quicker network that we taught to copy the potential, which then refined the lowest. All structures are closed shells, so no path by way of radicals, or of the solid's own electrons and holes, was searched.", "structures_and_vibrations": "B3LYP-D4 in PySCF, in a C-PCM continuum of water with SMD's radii (but at least 2 Å for metals), then converged the lowest candidates, followed each saddle downhill to both its ends by relaxations in short steps, and gave the vibrations, by differences of its forces. Its basis is def2-SVP on H to F, and def2-TZVP on heavier atoms without the main groups' f functions, with diffuse functions on N, chalcogens and halogens. Every structure, vibration and energy here is from DFT or beyond. ", "energies": "Final energies are single points by PySCF, in the def2-TZVPD basis with density fitting, in SMD's continuum of water at 25 °C, with SMD18's radii for Br and I and at least 2 Å for each metal. Elements past Kr have def2's scalar-relativistic core potentials, and there is no other relativity, no spin–orbit coupling and no counterpoise correction. The second continuum is C-PCM, with 1.2 times the van der Waals radii (1.32 Å for H, and at least 2.4 Å for metals) and no surface tensions. The values in a vacuum are on the same structures. There most ions with two or more negative charges don't bind their last electrons, which only the basis holds in. CCSD(T) is a composite estimate of its basis limit in a vacuum, with ωB97M-V's solvation energy added: Hartree–Fock in quadruple zeta, MP2's correlation extrapolated from triple and quadruple zeta (both by PySCF), and Psi4's DLPNO-CCSD(T) less its local MP2 in triple zeta, with its normal cut-offs, but for a tight one on pairs and looser ones on triples. The bases are jun-cc-pV(n+d)Z for H, B to F and Al to Cl, cc-pwCVnZ for the d block, and aug-cc-pwCVnZ less its highest diffuse shell for the heavier p block, with core potentials from Cu on. The d block's outer cores and the heavier p block's d shells are correlated, and other cores are frozen. On 14 small reactions of ours, the local approximation was 0.014 eV (0.6% of their mean size) from canonical CCSD(T) on average, and at most 0.04 eV (3%), and bound every complex a little too weakly.", "charges_and_bond_orders": "Charges, Wiberg's bond orders (both in intrinsic atomic orbitals) and frontier levels are ωB97M-V's in SMD. Atoms are numbered by their lines in that point's own structure, and angles are in degrees.", "free_energies": "A free energy adds to each method's energy the zero-point and thermal terms of a rigid rotor and harmonic oscillator, with Grimme's free-rotor entropy for soft modes, at 1 mol/L. Each state is the lowest arrangement that was found for it, with no symmetry number or entropy of conformers, so values are for one bond. Changes of conformer and of hydrogen bonds, the moves of protons away from an intermediate's centre or within the reactants' and products' complexes, and a metal's uptake of water are all taken to be fast.", "barriers_and_rates": "The barrier is the largest rise in free energy along the path, from the separate reactants, their complex, or any intermediate that is reached before that rise's top. B3LYP-D4, with estimated thermal terms, judges which minima off the path are so reached. But where such a minimum seemed deep enough to raise the barrier, and its way in lay within about 30 kJ/mol of that top, ωB97M-V at 25 °C settles it for all methods. Every method's barrier is along the path that is lowest by ωB97M-V, which needn't be its own lowest. Rates are Eyring's, with no tunnelling or recrossing. The continuum is that of pure water at 25 °C at every temperature, which is a rough stand-in for a hot or concentrated bath, and its own entropy is counted in the energy. Bringing molecules together costs a gas's entropy here, so a barrier from the separate reactants probably grows too fast with temperature, by roughly 15 kJ/mol in 100 K, and these rates give no reliable activation energy."}, "known_errors": "These calculations missed their check against measurements, in every method. On 31 measured rates of molecules in water, ωB97M-V's barriers are 13 kJ/mol (17%) off on average, which is over a hundredfold in rate. It orders 49 of 53 clearly different pairs of molecules' rates rightly, but its differences are about as far off as the measured ones are large. Against 19 etch rates of Si, Ge and their compounds, each taken as one site's barrier, it's 27 kJ/mol (30%) off, and orders only 16 of 21 clear pairs rightly, so it doesn't predict selectivities. Its 22 activation energies are 30 kJ/mol (51%) too low on average. No molecule tested an oxidation, fluoride's attack on Si, or any bond of Si or Ge but Si–O, and nothing tested HfO₂, ZrO₂, a low-k film or any III–V compound but AlN. For Si–Si and Si–H bonds, ωB97M-V's barriers are 4 kJ/mol (5%) off on average against five etch rates of silicon, in baths with no oxidant. In our own tests, three new searches in place of the one, with an earlier and less thorough way of following them up, moved 102 barriers by 4 kJ/mol (6%) on average, 13 of them by over 10, and by at most 26. Converging and vibrating the structures again in a triple-zeta basis on every atom moved 21 smaller cases' barriers by 1.2 kJ/mol (1.4%) on average, and by at most 4. The forces leave out the grid's response. Adding it, on a finer grid, moved 34 structures' free energies by 0.3 kJ/mol on average (0.4% of a typical barrier), and by at most 3.", "separate_reactants": {"about": "The zero of every level is the cluster alone at 1 mol/L, and the etchant together with its waters at 1 mol/L, each in the continuum.", "cluster": {"centre": "Si2", "centre's_charge": 0.83, "centre's_neighbours": [{"atoms": "Si2–H8", "group": "H, which leaves", "length_ang": 1.51, "bond_order": 0.88, "charge": -0.21}, {"atoms": "Si2–B1", "group": "BH₃", "length_ang": 1.994, "bond_order": 1.03, "charge": -0.74, "angle_from_the_leaving_atom": 116}, {"atoms": "Si2–O3", "group": "OH", "length_ang": 1.709, "bond_order": 0.7, "charge": -0.93, "hydrogen_bonds_accepted": 0, "angle_from_the_leaving_atom": 105}, {"atoms": "Si2–Si4", "group": "SiH₃", "length_ang": 2.369, "bond_order": 0.94, "charge": 0.29, "angle_from_the_leaving_atom": 102}], "highest_filled_eV": -8.387, "lowest_empty_eV": 0.977}, "etchant_with_its_waters": {"molecules": "F⁻ + 3 H₂O", "highest_filled_eV": -11.043, "imaginary_modes_counted_as_real_per_cm": ["44i"]}}, "mechanism": "associative: the centre takes a new group, and the bond breaks afterwards", "lowest_path_found": [{"point": "the reactants' complex", "molecules": "BSi₂H₈O⁻ + F⁻ + 3 H₂O", "free_energy_at_25_C_kJ_per_mol": {"ωB97M-V": 25.0, "PBE0-D3(BJ)": 23.1, "r²SCAN-D4": 19.7, "LC-ωPBE-D3(BJ)": 28.7, "CCSD(T)": 25.9, "ωB97M-V in C-PCM": 27.7}, "energy_without_thermal_terms_by_ωB97M-V_kJ_per_mol": -38.5, "centre": "Si2", "centre's_charge": 0.83, "centre's_neighbours": [{"atoms": "Si2–H5", "group": "H, which leaves", "length_ang": 1.506, "bond_order": 0.9, "charge": -0.2}, {"atoms": "Si2–B1", "group": "BH₃", "length_ang": 2.004, "bond_order": 1.01, "charge": -0.76, "angle_from_the_leaving_atom": 113}, {"atoms": "Si2–O3", "group": "OH", "length_ang": 1.692, "bond_order": 0.73, "charge": -0.95, "hydrogen_bonds_accepted": 0, "angle_from_the_leaving_atom": 102}, {"atoms": "Si2–Si4", "group": "SiH₃", "length_ang": 2.373, "bond_order": 0.93, "charge": 0.28, "angle_from_the_leaving_atom": 102}]}, {"point": "saddle 1", "what": "Between the two ends of its descents, Si2–F6 forms.", "unstable_mode_per_cm": "108i", "that_mode_mostly_changes": ["Si2–F6"], "free_energy_at_25_C_kJ_per_mol": {"ωB97M-V": 105.3, "PBE0-D3(BJ)": 110.8, "r²SCAN-D4": 103.3, "LC-ωPBE-D3(BJ)": 115.9, "CCSD(T)": 114.8, "ωB97M-V in C-PCM": 108.4}, "energy_without_thermal_terms_by_ωB97M-V_kJ_per_mol": 35.8, "centre": "Si2", "centre's_charge": 0.89, "centre's_neighbours": [{"atoms": "Si2–H5", "group": "H, which leaves", "length_ang": 1.579, "bond_order": 0.73, "charge": -0.31}, {"atoms": "Si2–B1", "group": "BH₃", "length_ang": 2.01, "bond_order": 1.0, "charge": -0.75, "angle_from_the_leaving_atom": 100}, {"atoms": "Si2–O3", "group": "OH", "length_ang": 1.739, "bond_order": 0.65, "charge": -0.88, "hydrogen_bonds_accepted": 1, "angle_from_the_leaving_atom": 93}, {"atoms": "Si2–Si4", "group": "SiH₃", "length_ang": 2.356, "bond_order": 0.93, "charge": 0.3, "angle_from_the_leaving_atom": 94}, {"atoms": "Si2–F6", "group": "F", "length_ang": 2.168, "bond_order": 0.2, "charge": -0.71, "hydrogen_bonds_accepted": 1, "angle_from_the_leaving_atom": 166}]}, {"point": "intermediate 1", "what": "an adduct", "molecules": "BSi₂H₈OF²⁻ + 3 H₂O", "free_energy_at_25_C_kJ_per_mol": {"ωB97M-V": 91.3, "PBE0-D3(BJ)": 94.8, "r²SCAN-D4": 87.7, "LC-ωPBE-D3(BJ)": 101.3, "CCSD(T)": 98.5, "ωB97M-V in C-PCM": 94.8}, "energy_without_thermal_terms_by_ωB97M-V_kJ_per_mol": 26.6, "centre": "Si2", "centre's_charge": 0.96, "centre's_neighbours": [{"atoms": "Si2–H5", "group": "H, which leaves", "length_ang": 1.631, "bond_order": 0.64, "charge": -0.34}, {"atoms": "Si2–B1", "group": "BH₃", "length_ang": 2.016, "bond_order": 0.99, "charge": -0.78, "angle_from_the_leaving_atom": 96}, {"atoms": "Si2–O3", "group": "OH", "length_ang": 1.756, "bond_order": 0.62, "charge": -0.88, "hydrogen_bonds_accepted": 1, "angle_from_the_leaving_atom": 88}, {"atoms": "Si2–Si4", "group": "SiH₃", "length_ang": 2.365, "bond_order": 0.91, "charge": 0.26, "angle_from_the_leaving_atom": 83}, {"atoms": "Si2–F6", "group": "F", "length_ang": 1.881, "bond_order": 0.34, "charge": -0.67, "hydrogen_bonds_accepted": 1, "angle_from_the_leaving_atom": 166}]}, {"point": "saddle 2", "what": "Between the two ends of its descents, Si2–H5 breaks, H13 moves from O3 to O9 and H22 moves from O9 to H5.", "unstable_mode_per_cm": "271i", "that_mode_mostly_changes": ["Si2–H5", "H5–H22"], "free_energy_at_25_C_kJ_per_mol": {"ωB97M-V": 104.2, "PBE0-D3(BJ)": 104.2, "r²SCAN-D4": 93.8, "LC-ωPBE-D3(BJ)": 115.8, "CCSD(T)": 116.6, "ωB97M-V in C-PCM": 97.5}, "energy_without_thermal_terms_by_ωB97M-V_kJ_per_mol": 45.9, "centre": "Si2", "centre's_charge": 1.17, "centre's_neighbours": [{"atoms": "Si2–H5", "group": "H, which leaves", "length_ang": 2.362, "bond_order": 0.16, "charge": -0.48}, {"atoms": "Si2–B1", "group": "BH₃", "length_ang": 2.004, "bond_order": 0.99, "charge": -0.78, "angle_from_the_leaving_atom": 87}, {"atoms": "Si2–O3", "group": "OH", "length_ang": 1.706, "bond_order": 0.68, "charge": -0.89, "hydrogen_bonds_accepted": 1, "angle_from_the_leaving_atom": 84}, {"atoms": "Si2–Si4", "group": "SiH₃", "length_ang": 2.357, "bond_order": 0.92, "charge": 0.26, "angle_from_the_leaving_atom": 67}, {"atoms": "Si2–F6", "group": "F", "length_ang": 1.707, "bond_order": 0.51, "charge": -0.64, "hydrogen_bonds_accepted": 0, "angle_from_the_leaving_atom": 165}], "other_changing_bonds": [{"atoms": "H5–H22", "length_ang": 1.209, "bond_order": 0.32}, {"atoms": "O9–H22", "length_ang": 1.09, "bond_order": 0.56}]}, {"point": "the products' complex", "molecules": "BSi₂H₆OF²⁻ + H₂ + 3 H₂O", "free_energy_at_25_C_kJ_per_mol": {"ωB97M-V": -28.0, "PBE0-D3(BJ)": -19.7, "r²SCAN-D4": -36.5, "LC-ωPBE-D3(BJ)": -19.1, "CCSD(T)": -27.3, "ωB97M-V in C-PCM": -29.7}, "energy_without_thermal_terms_by_ωB97M-V_kJ_per_mol": -59.2, "centre": "Si2", "centre's_charge": 1.25, "centre's_neighbours": [{"atoms": "Si2–H5", "group": "H₂, which leaves", "length_ang": 4.186, "bond_order": 0, "charge": 0.0}, {"atoms": "Si2–B1", "group": "BH₃", "length_ang": 1.994, "bond_order": 0.98, "charge": -0.83}, {"atoms": "Si2–O3", "group": "O", "length_ang": 1.626, "bond_order": 0.9, "charge": -1.02, "hydrogen_bonds_accepted": 3}, {"atoms": "Si2–Si4", "group": "SiH₃", "length_ang": 2.398, "bond_order": 0.87, "charge": 0.21}, {"atoms": "Si2–F6", "group": "F", "length_ang": 1.692, "bond_order": 0.54, "charge": -0.63, "hydrogen_bonds_accepted": 0}], "imaginary_modes_counted_as_real_per_cm": ["48i"]}], "barrier": {"at_25_C_kJ_per_mol": {"ωB97M-V": 105.3, "PBE0-D3(BJ)": 110.8, "r²SCAN-D4": 103.3, "LC-ωPBE-D3(BJ)": 115.9, "CCSD(T)": 116.6, "ωB97M-V in C-PCM": 108.4}, "range_over_the_methods_kJ_per_mol": 13.3, "that_range_as_percent_of_ωB97M-V's_barrier": 13, "by_ωB97M-V_it_runs": "from the separate reactants to saddle 1", "its_parts_by_ωB97M-V_kJ_per_mol": {"energy_in_a_vacuum": 293.0, "the_continuum": -257.3, "zero_point_energy": 11.8, "thermal_enthalpy": -3.6, "minus_T_times_entropy": 61.3}, "the_same_rise_by_the_structures'_B3LYP-D4_kJ_per_mol": 120.8}, "rates": [{"celsius": 25, "barrier_by_ωB97M-V_kJ_per_mol": 105.3, "log10_of_the_rate_per_second_with_1_mol_per_L_of_etchant": {"ωB97M-V": -5.7, "PBE0-D3(BJ)": -6.6, "r²SCAN-D4": -5.3, "LC-ωPBE-D3(BJ)": -7.5, "CCSD(T)": -7.6, "ωB97M-V in C-PCM": -6.2}, "log10_of_the_dilute_rate_constant_from_the_separate_reactants_by_ωB97M-V_L_per_mol_s": -5.7}, {"celsius": 80, "barrier_by_ωB97M-V_kJ_per_mol": 116.2, "log10_of_the_rate_per_second_with_1_mol_per_L_of_etchant": {"ωB97M-V": -4.3, "PBE0-D3(BJ)": -5.1, "r²SCAN-D4": -4.0, "LC-ωPBE-D3(BJ)": -5.9, "CCSD(T)": -6.1, "ωB97M-V in C-PCM": -4.8}}], "another_path": {"mechanism": "associative: the centre takes a new group, and the bond breaks afterwards", "points": ["the reactants' complex", "saddle 1", "intermediate 1", {"point": "saddle 3", "what": "Between the two ends of its descents, Si2–H5 breaks.", "unstable_mode_per_cm": "160i", "that_mode_mostly_changes": ["Si2–H5"], "free_energy_at_25_C_kJ_per_mol": {"ωB97M-V": 106.4, "PBE0-D3(BJ)": 104.3, "r²SCAN-D4": 96.1, "LC-ωPBE-D3(BJ)": 117.9, "CCSD(T)": 117.2, "ωB97M-V in C-PCM": 103.0}, "energy_without_thermal_terms_by_ωB97M-V_kJ_per_mol": 38.6, "centre": "Si2", "centre's_charge": 1.16, "centre's_neighbours": [{"atoms": "Si2–H5", "group": "H, which leaves", "length_ang": 2.198, "bond_order": 0.23, "charge": -0.44}, {"atoms": "Si2–B1", "group": "BH₃", "length_ang": 2.016, "bond_order": 0.98, "charge": -0.8, "angle_from_the_leaving_atom": 90}, {"atoms": "Si2–O3", "group": "OH", "length_ang": 1.701, "bond_order": 0.7, "charge": -0.94, "hydrogen_bonds_accepted": 0, "angle_from_the_leaving_atom": 85}, {"atoms": "Si2–Si4", "group": "SiH₃", "length_ang": 2.354, "bond_order": 0.91, "charge": 0.25, "angle_from_the_leaving_atom": 69}, {"atoms": "Si2–F6", "group": "F", "length_ang": 1.724, "bond_order": 0.49, "charge": -0.66, "hydrogen_bonds_accepted": 0, "angle_from_the_leaving_atom": 165}]}, {"point": "intermediate 2", "what": "an intermediate with the bond broken and a new group on the centre", "molecules": "BSi₂H₇OF⁻ + H⁻ + 3 H₂O", "free_energy_at_25_C_kJ_per_mol": {"ωB97M-V": 77.8, "PBE0-D3(BJ)": 75.6, "r²SCAN-D4": 66.2, "LC-ωPBE-D3(BJ)": 88.6, "CCSD(T)": 86.0, "ωB97M-V in C-PCM": 73.8}, "energy_without_thermal_terms_by_ωB97M-V_kJ_per_mol": 15.7, "centre": "Si2", "centre's_charge": 1.22, "centre's_neighbours": [{"atoms": "Si2–H5", "group": "H, which leaves", "length_ang": 3.612, "bond_order": 0, "charge": -0.56}, {"atoms": "Si2–B1", "group": "BH₃", "length_ang": 1.988, "bond_order": 0.99, "charge": -0.8, "angle_from_the_leaving_atom": 88}, {"atoms": "Si2–O3", "group": "OH", "length_ang": 1.661, "bond_order": 0.8, "charge": -0.94, "hydrogen_bonds_accepted": 0, "angle_from_the_leaving_atom": 35}, {"atoms": "Si2–Si4", "group": "SiH₃", "length_ang": 2.373, "bond_order": 0.92, "charge": 0.28, "angle_from_the_leaving_atom": 134}, {"atoms": "Si2–F6", "group": "F", "length_ang": 1.69, "bond_order": 0.54, "charge": -0.6, "hydrogen_bonds_accepted": 1, "angle_from_the_leaving_atom": 106}]}, {"point": "saddle 4", "what": "Between the two ends of its descents, H13 moves from O3 to H5.", "unstable_mode_per_cm": "896i", "that_mode_mostly_changes": ["H5–H13", "O3–H13"], "free_energy_at_25_C_kJ_per_mol": {"ωB97M-V": 75.6, "PBE0-D3(BJ)": 73.4, "r²SCAN-D4": 58.8, "LC-ωPBE-D3(BJ)": 87.0, "CCSD(T)": 85.1, "ωB97M-V in C-PCM": 66.4}, "energy_without_thermal_terms_by_ωB97M-V_kJ_per_mol": 22.7, "note": "By ωB97M-V, with the thermal terms, it lies under a neighbouring minimum, and so is no barrier from that side.", "centre": "Si2", "centre's_charge": 1.21, "centre's_neighbours": [{"atoms": "Si2–H5", "group": "H, which leaves", "length_ang": 3.376, "bond_order": 0, "charge": -0.53}, {"atoms": "Si2–B1", "group": "BH₃", "length_ang": 1.983, "bond_order": 1.0, "charge": -0.78, "angle_from_the_leaving_atom": 152}, {"atoms": "Si2–O3", "group": "OH", "length_ang": 1.654, "bond_order": 0.82, "charge": -0.94, "hydrogen_bonds_accepted": 1, "angle_from_the_leaving_atom": 37}, {"atoms": "Si2–Si4", "group": "SiH₃", "length_ang": 2.385, "bond_order": 0.9, "charge": 0.25, "angle_from_the_leaving_atom": 77}, {"atoms": "Si2–F6", "group": "F", "length_ang": 1.697, "bond_order": 0.53, "charge": -0.61, "hydrogen_bonds_accepted": 1, "angle_from_the_leaving_atom": 87}], "other_changing_bonds": [{"atoms": "O3–H13", "length_ang": 1.136, "bond_order": 0.49}, {"atoms": "H5–H13", "length_ang": 1.139, "bond_order": 0.4}]}, "the products' complex"], "barrier_at_25_C_kJ_per_mol": {"ωB97M-V": 106.4, "PBE0-D3(BJ)": 110.8, "r²SCAN-D4": 103.3, "LC-ωPBE-D3(BJ)": 117.9, "CCSD(T)": 117.2, "ωB97M-V in C-PCM": 108.4}}, "net_reaction": {"about": "That bond's reaction with the neutral reagent, between separate molecules in the continuum with no explicit water, each at 1 mol/L but for water, which is pure. Against eight measured equilibria, ωB97M-V's net reactions are 28 kJ/mol (109%) too favourable for the four in which HF replaces a borate's OH, and 6 (47%) off on average for the rest. Against the NBS tables (Wagman et al., J. Phys. Chem. Ref. Data 11, Suppl. 2, 1982), ωB97M-V in SMD hydrates a lone HF 14 kJ/mol (43%) too weakly, and a water 4 kJ/mol (16%) too strongly, which by itself makes the side with HF too high.", "smiles": "F + [BH3-][SiH](O)[SiH3] >> [BH3-][Si](O)(F)[SiH3] + [H][H]", "free_energy_at_25_C_kJ_per_mol": {"ωB97M-V": -121.1, "PBE0-D3(BJ)": -110.6, "r²SCAN-D4": -125.8, "LC-ωPBE-D3(BJ)": -115.9, "CCSD(T)": -117.8, "ωB97M-V in C-PCM": -126.5}, "energy_without_thermal_terms_by_ωB97M-V_kJ_per_mol": -119.7}, "other_saddles_or_held_points": {"about": "These are the structures' own B3LYP-D4 energies, with no thermal terms, above the reactants' complex. None is on the paths above.", "list": [{"between": ["the reactants' complex", "the products' complex"], "is_a_saddle": true, "energy_kJ_per_mol": 109.7, "changing_bonds_ang": ["Si–H 2.19", "Si–F 1.74", "H–H 1.30", "O–H 1.05"]}, {"between": ["the reactants' complex", "intermediate 2"], "is_a_saddle": true, "energy_kJ_per_mol": 117.6, "changing_bonds_ang": ["Si–H 2.57", "Si–F 1.73"]}]}, "starts_in_the_search": 8640, "doubts": ["With a charge of -2, the continuum's errors are likely to be much larger than usual."], "series": ["Si(SiH₃)(OH)R–H, in which what changes is the group R on the centre", "Si(BH₃⁻)(SiH₃)(OH)–H with each etchant"], "structures_ang": {"the separate cluster": ["B -1.675 -0.906 -0.537", "Si 0.063 -0.563 0.377", "O 1.298 -1.595 -0.196", "Si 0.897 1.643 0.146", "H -2.026 -2.075 -0.329", "H -1.552 -0.700 -1.750", "H -2.504 -0.122 -0.055", "H 0.059 -0.744 1.876", "H 2.170 -1.495 0.216", "H 0.012 2.647 0.812", "H 2.261 1.845 0.724", "H 0.996 2.065 -1.284"], "the reactants' complex": ["B 1.559 -0.003 -1.678", "Si 0.493 1.488 -0.867", "O -1.071 1.162 -0.310", "Si 1.639 2.567 0.909", "H 0.247 2.632 -1.814", "F -1.542 -1.188 0.772", "O -3.826 -1.700 1.916", "O -0.927 -2.294 -1.561", "O 0.930 -1.489 1.631", "H 1.892 -0.848 -0.839", "H 0.923 -0.542 -2.595", "H 2.577 0.523 -2.147", "H -1.227 0.277 0.110", "H 1.978 1.642 2.033", "H 0.881 3.695 1.535", "H 2.941 3.153 0.462", "H -2.961 -1.495 1.467", "H -4.500 -1.317 1.336", "H -0.204 -1.711 -1.860", "H -1.186 -1.914 -0.685", "H 1.405 -1.243 0.817", "H -0.021 -1.396 1.368"], "saddle 1": ["B 0.261 -1.553 -2.457", "Si 0.014 -0.306 -0.901", "O 1.169 -0.227 0.397", "Si -2.082 0.597 -0.315", "H 0.529 1.036 -1.555", "F -0.817 -1.824 0.405", "O -1.054 -1.677 2.969", "O 2.842 1.915 -0.820", "O 0.483 0.734 2.834", "H 1.462 -1.529 -2.775", "H -0.103 -2.719 -2.259", "H -0.399 -1.059 -3.390", "H 1.883 0.398 0.179", "H -2.447 1.857 -1.046", "H -2.175 0.971 1.132", "H -3.238 -0.320 -0.560", "H -0.984 -1.763 1.974", "H -0.568 -0.846 3.139", "H 1.972 1.759 -1.253", "H 2.711 2.725 -0.303", "H 0.711 0.399 1.925", "H -0.173 1.430 2.679"], "intermediate 1": ["B -1.899 -1.578 1.080", "Si -0.552 -0.330 0.247", "O 0.022 -0.520 -1.401", "Si 0.435 1.449 1.453", "H 0.776 -1.142 0.738", "F -1.763 0.878 -0.533", "O 1.365 1.596 -2.451", "O -0.916 3.102 -1.733", "O 1.232 -3.626 0.718", "H -3.064 -1.149 1.077", "H -1.856 -2.658 0.464", "H -1.532 -1.787 2.250", "H 0.714 -1.197 -1.425", "H 0.835 0.984 2.821", "H -0.346 2.709 1.691", "H 1.718 1.923 0.834", "H 0.887 0.813 -2.066", "H 2.071 1.786 -1.815", "H -1.296 2.320 -1.267", "H -0.061 2.749 -2.059", "H 2.198 -3.669 0.649", "H 1.034 -2.654 0.729"], "saddle 2": ["B 0.710 2.897 -0.928", "Si 0.867 0.914 -0.684", "O -0.404 -0.085 -1.232", "Si 1.825 -0.072 1.231", "H -0.475 1.166 1.243", "F 1.953 0.351 -1.875", "O 0.051 -2.757 -1.234", "O -2.025 -2.834 0.704", "O -2.338 -0.076 0.754", "H 1.334 3.222 -1.950", "H 1.194 3.472 0.056", "H -0.480 3.212 -1.047", "H -1.211 -0.062 -0.671", "H 2.072 0.921 2.317", "H 0.994 -1.168 1.813", "H 3.170 -0.718 1.008", "H -0.048 -1.770 -1.279", "H 0.912 -2.902 -0.815", "H -1.296 -2.901 0.050", "H -2.201 -1.867 0.759", "H -3.107 0.513 0.720", "H -1.496 0.546 1.061"], "the products' complex": ["B -0.387 0.890 -2.233", "Si 0.223 0.791 -0.338", "O -0.220 -0.499 0.548", "Si -0.248 2.743 0.971", "H 2.251 -2.602 -1.716", "F 1.914 0.819 -0.283", "O 1.605 -2.155 1.492", "O -1.541 -2.328 -0.811", "O -1.316 -0.200 2.909", "H -1.627 0.926 -2.241", "H 0.061 1.914 -2.769", "H 0.005 -0.116 -2.844", "H 1.625 -2.180 -1.815", "H 0.263 4.007 0.350", "H -1.715 2.970 1.158", "H 0.329 2.726 2.354", "H 0.931 -1.510 1.116", "H -1.037 -1.618 -0.300", "H -0.880 -0.297 2.003", "H -1.590 -1.979 -1.713", "H 2.010 -2.559 0.711", "H -0.657 0.256 3.452"], "saddle 3": ["B -0.792 -2.059 0.942", "Si 0.178 -0.438 1.646", "O 1.747 -0.063 1.104", "Si -0.969 1.504 2.321", "H -0.494 0.733 -0.089", "F 0.761 -0.953 3.185", "O 1.507 1.736 -1.142", "O -0.852 -0.705 -2.040", "O 1.442 -0.056 -3.351", "H -1.958 -1.761 0.656", "H -0.217 -2.495 -0.068", "H -0.789 -2.940 1.815", "H 1.791 0.476 0.292", "H -2.364 1.526 1.785", "H -0.314 2.766 1.859", "H -1.142 1.713 3.806", "H 1.596 1.208 -1.964", "H 0.617 1.438 -0.776", "H -0.784 -1.562 -1.581", "H -0.743 -0.063 -1.259", "H 0.585 -0.356 -2.948", "H 1.194 0.350 -4.195"], "intermediate 2": ["B 0.928 0.033 -1.510", "Si -0.757 -0.519 -0.610", "O -1.331 0.348 0.685", "Si -2.682 -0.758 -1.977", "H 0.160 1.676 2.108", "F -0.606 -2.088 -0.001", "O 0.803 -2.359 2.475", "O 1.032 3.011 0.125", "O 2.055 0.074 2.007", "H 0.787 1.190 -1.926", "H 1.096 -0.721 -2.474", "H 1.899 -0.036 -0.751", "H -0.684 0.886 1.261", "H -3.889 -1.205 -1.220", "H -2.479 -1.747 -3.078", "H -3.046 0.532 -2.634", "H 0.249 -2.406 1.676", "H 1.275 -1.498 2.368", "H 0.692 2.512 0.923", "H 1.032 2.333 -0.577", "H 1.298 0.740 2.090", "H 2.170 0.002 1.043"], "saddle 4": ["B -0.095 2.690 -1.104", "Si -0.360 0.743 -0.836", "O -0.770 0.270 0.695", "Si -1.819 -0.424 -2.318", "H -1.334 -1.911 1.008", "F 1.085 -0.094 -1.141", "O 2.320 -1.510 2.541", "O 0.927 0.928 2.662", "O 1.005 -2.595 0.283", "H -1.179 3.263 -0.942", "H 0.730 3.089 -0.271", "H 0.322 2.888 -2.252", "H -1.064 -0.816 0.855", "H -3.257 -0.166 -2.008", "H -1.646 -1.907 -2.310", "H -1.624 0.003 -3.738", "H 1.889 -1.933 1.765", "H 1.872 -0.637 2.614", "H 1.459 1.663 2.320", "H 0.280 0.722 1.930", "H 1.190 -1.862 -0.332", "H 0.070 -2.404 0.580"]}, "run_times": ["search by a learned potential (OrbMol-v2) plus a model of solvation, 4 runs (10 to 22 atoms): 16 to 1,247 s each on 16 vCPUs (AMD EPYC, Intel Xeon).", "convergence of saddles, with the descents to their ends, by B3LYP-D4 in C-PCM water, in PySCF, 6 runs (22 atoms): 367 to 681 s each on 8 vCPUs (AMD EPYC).", "relaxation of the lowest candidates by B3LYP-D4 in C-PCM water, in PySCF, 4 runs (22 atoms): 301 to 461 s each on 8 vCPUs (AMD EPYC).", "vibrations by B3LYP-D4 in C-PCM water, in PySCF, 8 runs (22 atoms): 318 to 499 s each on 16 vCPUs (AMD EPYC, Intel Xeon).", "relaxation of the lowest candidates by B3LYP-D4 in C-PCM water, in PySCF, 5 runs (2 to 12 atoms): 12 to 149 s each on 4 vCPUs (AMD EPYC, Intel Xeon).", "vibrations by B3LYP-D4 in C-PCM water, in PySCF, 5 runs (2 to 12 atoms): 4 to 198 s each on 4 vCPUs (AMD EPYC, Intel Xeon).", "search by a learned potential (OrbMol-v2) plus a model of solvation, 2 runs (2 atoms): 11 to 13 s each on 4 vCPUs (AMD EPYC).", "def2-TZVPD single points in PySCF, in four functionals in SMD water, and in ωB97M-V also in C-PCM and a vacuum, 13 runs (2 to 22 atoms): 5 to 507 s each on 4 vCPUs (AMD EPYC, Intel Xeon)."]}